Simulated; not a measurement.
{"formula": "Rb2TlRhF6", "space_group": "Fm-3m", "property": "refractive index and optical absorption", "method": {"name": "r²SCAN by independent particles, moved to HSE06's gap, without excitons, local fields, phonons or spin–orbit coupling", "program": "dft", "known_error": "In our tests on 54 crystals with direct gaps over 1.2 eV, it missed the refractive index measured below the gap by 3% on average, while Abbe numbers were about a quarter too high, and absorption near the edge was often only half the measured."}, "notes": ["If p, d or f levels of Tl form a band edge, spin–orbit coupling mixes them, which can brighten a weak or forbidden transition, though not one that parity forbids.", "If this gap lies between the filled and the empty d levels of Rh, excitations within that shell can absorb light far below it.", "The onsets share the error of HSE06's gap. In our tests on 13 compounds of Ru, Rh or Os without moments, to which it gave under 2.3 eV, HSE06's gap was always wider than the measured one, by 0.35 eV on average.", "In our tests on five halides of Tl or Pb, HSE06's gap with the coupling was 0.4 to 1.0 eV narrower than the measured one.", "Coordinates of k are in the reciprocal axes of the conventional cell.", "The remaining notes are on the crystal's structure and ground state.", "In our tests on compounds of Rh, Ir, Pd, Pt or Au with oxygen or a halogen, the gap in r²SCAN was typically 30 to 50% narrower than HSE06's, which may itself be too wide.", "With spin–orbit coupling a gap in r²SCAN is usually too narrow, so it needn't be nearer the real one than the gap without."], "caution": "Some of these results are doubtful; see the notes after them.", "structure": {"cell": {"a": 9.095}, "sites": [["Rb", "8c", 0.25, 0.25, 0.25], ["Tl", "4a", 0, 0, 0], ["Rh", "4b", 0.5, 0.5, 0.5], ["F", "24e", 0.2817, 0, 0]], "relaxed_in": "r²SCAN", "starting_structure": "a calculated one from the Materials Project"}, "values": {"refractive_index_at_long_wavelengths": 1.67, "electronic_permittivity": 2.8, "refractive_index_at_589_nm": 1.71, "abbe_number": 28, "onset_of_direct_absorption_at_1_per_μm_eV": 4.41, "onset_above_band_gap_eV": 0.03, "onset_of_direct_absorption_at_10_per_μm_eV": 5.28, "direct_absorption_at_589_nm_per_μm": 0, "efficiency_of_an_ideal_solar_cell_0.5_μm_thick_by_direct_absorption_percent": 0.0}, "ground_state": {"method": "r²SCAN", "program": "dft", "energy_above_hull_meV_per_atom": 11, "magnetic_order": "none"}, "notes_on_the_results": {"notes": ["Every transition is moved up by 1.77 eV, which makes the least direct gap 4.38 eV, as in HSE06. That is also its band gap.", "The transition across r²SCAN's least direct gap, at a point near k = (0.5, 0.5, 0.04), is weak: its Kane energy 2|p|²/m is 0.02 eV, as a mean over polarisations. That is summed over the 3 transitions within about 0.03 eV of the lowest. The first transition at that point whose mean Kane energy is 1 eV or more lies 1.15 eV higher.", "Up to 11 eV, the mean ε₂, smoothed by 0.1 eV, has peaks of 5.3 at 5.7 eV, 2.6 at 8.0 eV, 3.7 at 8.9 eV and 1.3 at 10.3 eV.", "Spin–orbit coupling, which is left out, narrows the least direct gap by 0.20 eV, and may move the onsets by as much.", "The remaining notes are on the crystal's structure and ground state.", "The crystal lies 11 meV per atom above another structure of this formula, one from OQMD in space group C2/m."]}, "run_times": {"this_property": ["HSE06 single point with band energies (10 atoms, 4×4×4 k-mesh, bands at 2 k-points): 12 s on 16 vCPUs (AMD EPYC).", "r²SCAN single point with independent-particle optics (10 atoms, 5×5×5 k-mesh, 88 bands, k·p interpolation between the k-points): 26 s on 4 vCPUs (AMD EPYC).", "r²SCAN single point with independent-particle optics (10 atoms, 5×5×5 k-mesh, 1 k-point for the optics, 24 empty bands): 6 s on 4 vCPUs (AMD EPYC).", "Together these used 5.3 vCPU-minutes."]}}